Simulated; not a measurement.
{"material": "amorphous Hf₄₇Ti₂₉Lu₂₄ oxide", "nominal_atomic_percent": {"Hf": 16.32, "Lu": 8.33, "O": 65.28, "Ti": 10.07}, "how_its_cells_were_made": "The learned potential PET-MAD-S 1.6 cooled 6 melts of about 98 atoms (starting temperature 4400 to 4500 K) at 97 to 98 K/ps, with its pressure corrected to DFT's, to 45% of their starting temperature, and then to 300 K in a few ps. VASP, in r²SCAN+rVV10 without spin, then relaxed each glass's atoms and volume at 0 K. Springs kept the hot anions from pairing. So fast a quench leaves more disorder than a real glass has, and the composition may really crystallise or unmix.", "cell": "Number 3 of 5. One cell's values scatter about the glass's.", "atoms_in_the_cell": {"Hf": 16, "Lu": 8, "O": 64, "Ti": 10}, "structure": {"method": "A learned potential's quench, last relaxed in r²SCAN+rVV10 by our DFT code.", "cubic_cell_side_angstrom": 10.521, "positions_angstrom": {"Hf": [[3.55, 3.21, 9.71], [0.12, 6.46, 8.49], [0.27, 1.13, 1.91], [3.58, 1.01, 7.24], [6.17, 5.54, 8.12], [2.36, 8.92, 2.15], [0.7, 6.78, 5.01], [0.98, 9.77, 9.7], [10.27, 3.23, 10.07], [4.59, 6.84, 0.21], [1.01, 3.72, 6.91], [8.3, 3.83, 6.16], [4.13, 4.18, 5.39], [8.08, 7.46, 5.85], [4.67, 0.13, 0.22], [5.79, 9.31, 7.15]], "Lu": [[1.75, 5.21, 1.29], [6.95, 2.51, 9.63], [9.62, 8.63, 2.61], [4.68, 3.52, 2.2], [7.54, 8.62, 9.69], [5.78, 9.56, 4.07], [3.2, 7.3, 7.16], [8.97, 0.5, 7.73]], "O": [[3.86, 9.53, 7.76], [4.29, 6.54, 8.84], [0.43, 9.59, 1.22], [3.95, 8.55, 3.32], [2.47, 2.7, 7.89], [7.04, 10.34, 8.29], [5.3, 0.21, 2.2], [4.71, 2.58, 6.54], [6.63, 2.78, 1.7], [5.3, 3.95, 9.21], [10.36, 3.43, 1.77], [8.43, 7.56, 1.09], [0.71, 1.38, 10.48], [2.86, 6.36, 4.97], [3.97, 2.08, 0.76], [9.54, 0.08, 3.29], [7.13, 1.04, 3.89], [8.37, 3.96, 0.11], [4.35, 2.32, 4.01], [6.71, 7.65, 7.79], [4.74, 5.5, 6.66], [3.86, 4.84, 0.7], [9.55, 9.56, 9.23], [8.89, 3.2, 3.94], [8.72, 6.77, 9.07], [2.11, 3.55, 5.15], [5.4, 8.73, 10.4], [7.92, 5.31, 2.21], [8.77, 1.58, 1.52], [4.74, 8.07, 5.72], [10.04, 2.44, 6.33], [1.4, 7.91, 8.97], [4.64, 5.09, 3.7], [6.58, 6.16, 10.16], [1.04, 8.19, 3.46], [9.9, 10.4, 5.79], [1.56, 5.74, 7.12], [9.0, 2.01, 9.1], [6.53, 7.21, 4.3], [7.55, 5.67, 6.41], [2.17, 0.46, 2.71], [1.69, 3.94, 10.07], [1.34, 0.16, 7.86], [1.62, 8.41, 6.02], [7.29, 9.3, 5.7], [7.36, 3.78, 7.91], [5.5, 6.86, 2.08], [9.21, 7.25, 4.18], [6.79, 0.49, 0.17], [7.77, 1.7, 6.14], [2.25, 3.3, 2.64], [2.41, 0.76, 5.48], [0.47, 1.92, 3.9], [2.72, 7.19, 1.15], [0.82, 5.54, 3.24], [10.41, 5.73, 0.09], [5.13, 0.29, 5.82], [4.55, 1.32, 9.02], [6.45, 3.68, 5.09], [7.38, 9.18, 2.56], [10.19, 4.36, 8.3], [10.27, 4.8, 5.4], [9.92, 7.26, 6.7], [2.83, 9.82, 0.28]], "Ti": [[0.36, 3.88, 3.8], [4.44, 6.96, 4.2], [8.51, 5.9, 0.17], [6.09, 1.92, 5.3], [1.15, 10.11, 6.13], [8.29, 3.44, 2.06], [7.17, 0.5, 1.97], [2.53, 1.89, 3.82], [7.15, 6.99, 2.58], [9.17, 1.28, 4.66]]}}, "density": {"method": "The volume that VASP's r²SCAN+rVV10 gave after the learned potential's quench.", "known_error": "It was 4% from the measured density (root mean square) in 45 oxide glasses and dense films.", "g_per_cm3": 8.21}, "thermal_conductivity": {"method": "Calculated by the harmonic theory of Allen and Feldman, in r²SCAN+rVV10 without spin, by our plane-wave PAW DFT code. That relaxed the cell's atoms again at its volume, to 0.003 eV/Å, and found its force constants by perturbation theory, at 500 eV and Γ. They were interpolated to 4×4×4 wavevectors, with the long-ranged forces of the Born charges. A mode's diffusivity sums its couplings to the others by the heat flux, and we gave that sum's delta function a Gaussian's standard deviation of 1.1 meV, which is four spacings of the lower half of the modes. The modes have Bose–Einstein statistics, and the structure is frozen at every temperature. Anharmonicity, the long free paths of sound waves, any electrons' heat and a film's interfaces are left out.", "known_error": "It usually reads low, and it failed its check on films. For about 55 bulk oxide glasses at room temperature, it gave a median 0.8 of the measured value, and 0.65 to 1.1 for eight in ten. About a quarter of those were measured as diffusivities, which we multiplied by our own heat capacities. For 19 oxide and nitride films the median was 0.8 too, but that range was 0.5 to 1.6, and it predicted the changes between one laboratory's films no better than assuming none. In–Zn and In–Ga–Zn oxides read 0.45 to 0.75, and no oxide of Hf or Zr could be checked. Other temperatures are nearly unchecked, and the cold values can be much lower still, as Si₃N₄'s was at 100 K.", "at_300_k_w_per_m_k": 0.882, "along_x_y_and_z_at_300_k_w_per_m_k": [0.865, 0.932, 0.848], "by_temperature_w_per_m_k": {"100 K": 0.413, "150 K": 0.584, "200 K": 0.715, "250 K": 0.812, "300 K": 0.882, "400 K": 0.97, "500 K": 1.02, "600 K": 1.05}}, "dielectric_response": {"method": "Perturbation theory in r²SCAN+rVV10 by our DFT code, on a shifted 2×2×2 mesh, with the ions' part from the harmonic modes at Γ. One soft mode can dominate that part in a cell.", "known_error": "These weren't themselves checked against measurements. In 356 oxide cells both constants were a median 2% above those of a method in VASP, whose static constant erred by about 25% against measured oxides. That one was 1.6 to 1.8 times too high for five of nine films with much La or Zr, and only 0.4 to 0.6 of the four highest measured constants, those of Nb₂O₅, SrTa₂O₆, LaLuO₃ and a bismuth borate.", "electronic_dielectric_constant": 4.76, "static_dielectric_constant": 24.2, "mean_born_charges_e": {"Hf": 5.17, "Lu": 3.87, "O": -2.53, "Ti": 4.82}}, "notes_on_the_results": {"remarks": ["One melt gave no relaxation. The relaxation stalled."]}, "run_times": ["r²SCAN+rVV10 relaxation, perturbation theory with a field and Allen–Feldman sums in our DFT code (98 atoms): 704 s on 16 vCPUs (AMD EPYC)."]}